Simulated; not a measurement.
{"formula": "Ba2TbNbO6", "space_group": "I4/m", "property": "relaxed structure and ground state", "method": {"name": "r²SCAN+rVV10", "program": "our DFT code", "in_general": "The crystal is relaxed with density functional theory in our DFT code, a plane-wave PAW code, using r²SCAN+rVV10, with spin. That is r²SCAN, a meta-GGA functional, with the nonlocal rVV10 term for dispersion forces. DFT starts from a learned potential's guess (PET-MAD or PET-OMat) where that lies near the starting structure, and from the starting structure too where the guess goes far. A few collinear magnetic orders are tried wherever a moment survives, and the relaxation keeps the starting symmetry unless such an order lowers it. All this is at 0 K, for perfectly ordered crystals, without zero-point energy, spin–orbit coupling or a Hubbard U.", "caveats": ["Holding 4f in the core leaves false steps in formation energy. Beyond La's own error against measurement, our sesquioxides in plain r²SCAN are bound too weakly by 0.4 eV for each Pr, 0.25 for Nd and 0.1 for Sm, and too strongly by up to 0.1 for Tb to Er and 0.2 for Tm.", "The steps are smaller in alloys. The energy above competing phases mostly cancels these steps. A frozen 4f shell overstates the lanthanides' contraction. In our r²SCAN tests against measured cells, insulators' volumes were typically 2% too large with Pr or Nd and 1 to 2% too small with Dy to Tm, against 0.5% too large with Y, La or Lu.", "Tb's filled 4f level can really lie above the anions' bands, and narrow the gap greatly. Tb₂O₃'s measured optical gap is 3.8 eV (quoted by Gillen et al., arXiv:1208.0503), while in our test HSE06 gave 5.1 with that shell frozen.", "Our PAW files hold the 4f electrons of Tb in the core, as those of a trivalent ion, so its 4f moments and levels are left out unless a method treats that shell by name."]}, "notes": ["Tb is calculated as trivalent, with its 4f electrons held in the core, so their moment and levels are left out. Its PAW file is pslibrary's, regenerated by Quantum ESPRESSO 7.5's atomic code with an added f projector that was set by agreement with VASP.", "Holding 4f in the core leaves false steps in formation energy. Beyond La's own error against measurement, our sesquioxides in plain r²SCAN are bound too weakly by 0.4 eV for each Pr, 0.25 for Nd and 0.1 for Sm, and too strongly by up to 0.1 for Tb to Er and 0.2 for Tm. Gd's and Lu's, with 4f in the valence, are 0.15 and 0.2 too weak on that scale. The steps are smaller in alloys. The energy above competing phases mostly cancels these steps. A frozen 4f shell overstates the lanthanides' contraction. In our r²SCAN tests against measured cells, insulators' volumes were typically 2% too large with Pr or Nd and 1 to 2% too small with Dy to Tm, against 0.5% too large with Y, La or Lu. Tb's filled 4f level can really lie above the anions' bands, and narrow the gap greatly. Tb₂O₃'s measured optical gap is 3.8 eV (quoted by Gillen et al., arXiv:1208.0503), while in our test HSE06 gave 5.1 with that shell frozen."], "structure": {"cell": {"a": 5.953, "c": 8.497}, "sites": [["Ba", "4d", 0, 0.5, 0.25], ["Tb", "2a", 0, 0, 0], ["Nb", "2b", 0, 0, 0.5], ["O", "4e", 0, 0, 0.2649], ["O", "8h", 0.2322, 0.2984, 0]], "relaxed_in": "r²SCAN+rVV10", "starting_structure": "a measured one from the Crystallography Open Database", "before_relaxation": {"space_group": "I4/m", "cell": {"a": 5.984, "c": 8.482}, "sites": [["Ba", "4d", 0, 0.5, 0.25], ["Tb", "2a", 0, 0, 0], ["Nb", "2b", 0, 0, 0.5], ["O", "4e", 0, 0, 0.271], ["O", "8h", 0.242, 0.292, 0]]}}, "values": {"volume_Å3_per_atom": 15.05, "density_g_per_cm3": 6.87, "band_gap_eV": 3.61, "least_direct_gap_eV": 3.63, "magnetic_order_without_4f_moments": "none"}, "measured": ["Measured at an unlisted temperature: a = 5.984 Å and c = 8.482 Å (Fu and IJdo, Journal of Solid State Chemistry 179, 1022, 2006; COD 1528501). The relaxed volume is 0.9% smaller. In the measured cell, the relaxed fractional coordinates put every atom within 0.07 Å of its measured place."], "notes_on_the_results": {"notes": ["Relaxed Ba₂TbNbO₆: space group I4/m, 10 atoms in the primitive cell, 15.05 Å³ per atom, 6.87 g/cm³", "Neighbours: Ba has 12 O (4 at 2.80, 4 at 2.98 and 4 at 3.19 Å) [BaO₁₂ cuboctahedron]. Tb has 6 O at 2.25 Å [TbO₆ octahedron]. Nb has 6 O at 2.00 Å [NbO₆ octahedron]. O1 has 1 Nb at 2.00 Å, 1 Tb at 2.25 Å and 4 Ba at 2.98 Å. O2 has 1 Nb at 2.00 Å, 1 Tb at 2.25 Å and 4 Ba (2 at 2.80 and 2 at 3.19 Å). The shortest Ba–Tb distance is 3.66 Å and Ba–Nb 3.66 Å.", "Formation energy: −3.459 eV per atom, from bcc Ba (space group Im-3m), hcp Tb (space group P6_3/mmc; taken without spin, though weak 5d moments would lower it by about 20 meV per atom), bcc Nb (space group Im-3m) and O₂ molecules.", "Magnetism: no moments survive from a start with parallel spins. Tb's 4f moment is left out, since its 4f electrons are held in the core.", "Band gap (r²SCAN+rVV10): 3.61 eV, indirect, from a point near k = (0.1, 0, 0.95) to the zone-boundary point k = (0.5, 0.5, 0). The least direct gap is 3.63 eV, at the zone-boundary point k = (0.5, 0.5, 0). Here k is in the reciprocal axes of the conventional cell."]}, "run_times": {"this_calculation": ["Our DFT code, r²SCAN+rVV10 single point, 2 runs (10 atoms): 10 s (245 k-points) and 19 s (4×4×4 k-mesh, spin-polarised) on 4 vCPUs (AMD EPYC).", "Our DFT code, r²SCAN+rVV10 relaxation (10 atoms, 4×4×4 k-mesh, 5 steps): 26 s on 4 vCPUs (AMD EPYC).", "Our DFT code, r²SCAN+rVV10 single point with band energies, 2 runs (10 atoms, 4×4×4 k-mesh): 11 s (bands at 39 k-points) and 14 s (bands at 77 k-points) on 4 vCPUs (AMD EPYC).", "Together these used 5.3 vCPU-minutes."]}}